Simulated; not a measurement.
{"title": "Si₂H₆(g) → SiH₃* + SiH₃*, at the two atoms of one dimer (bare Si and bare Si) on otherwise H-covered Si(001)-2×1", "sort": "dissociative adsorption", "process": "epitaxy on Si from the vapour, or its doping, pretreatment or contamination", "equation": "Si₂H₆(g) → SiH₃* + SiH₃*", "surface": "H-covered Si(001)-2×1: rows of dimers, eight to a cell. Each dangling bond bears H, except at the reacting site. The site is the two atoms of one dimer (Si and Si), which are bare. What it costs to uncover a site isn't counted. In the equation, * marks a group on the surface.", "molecules": ["disilane"], "series": [{"series": "dissociative adsorption, as the reaction changes (crystal: Si; face: (001)-2×1; cover of the other sites: H; at the two atoms of one dimer (bare Si and bare Si))", "what_changes": "the reaction", "here": "Si₂H₆(g) → SiH₃* + SiH₃*"}, {"series": "dissociative adsorption, as the crystal changes (reaction: Si₂H₆(g) → SiH₃* + SiH₃*; face: (001)-2×1; cover of the other sites: H; site: the two atoms of one dimer)", "what_changes": "the crystal", "here": "Si, at the two atoms of one dimer (bare Si and bare Si)"}, {"series": "dissociative adsorption, as the crystal changes (reaction: Si₂H₆(g) → SiH₃* + SiH₃*; face: (001)-2×1; cover of the other sites: H; strain: that of growth on Si; at the two atoms of one dimer (bare Si and bare Si))", "what_changes": "the crystal", "here": "Si"}, {"series": "dissociative adsorption, as the face changes (reaction: Si₂H₆(g) → SiH₃* + SiH₃*; crystal: Si; cover of the other sites: H)", "what_changes": "the face", "here": "(001)-2×1, at the two atoms of one dimer (bare Si and bare Si)"}, {"series": "dissociative adsorption, as the cover of the other sites changes (reaction: Si₂H₆(g) → SiH₃* + SiH₃*; crystal: Si; face: (001)-2×1; at the two atoms of one dimer (bare Si and bare Si))", "what_changes": "the cover of the other sites", "here": "H"}, {"series": "dissociative adsorption, as the site changes (reaction: Si₂H₆(g) → SiH₃* + SiH₃*; crystal: Si; face: (001)-2×1; cover of the other sites: H)", "what_changes": "the site", "here": "at the two atoms of one dimer (bare Si and bare Si)"}, {"series": "dissociative adsorption, as the site's atoms change (reaction: Si₂H₆(g) → SiH₃* + SiH₃*; crystal: Si; face: (001)-2×1; cover of the other sites: H; site: the two atoms of one dimer)", "what_changes": "the site's atoms", "here": "at the two atoms of one dimer (bare Si and bare Si)"}, {"series": "dissociative adsorption, as a guest atom changes (reaction: Si₂H₆(g) → SiH₃* + SiH₃*; crystal: Si; face: (001)-2×1; cover of the other sites: H; at the two atoms of one dimer (bare Si and bare Si))", "what_changes": "a guest atom", "here": "none"}], "method": {"slab": "The slab has 7 atomic layers, and was built at the bulk's r²SCAN+rVV10 lattice constants. Its lowest two layers are held, as is the underside's ending of H. The top's reconstruction and cover were chosen, and weren't tested against others. For this record DFT relaxed all but the 64 held atoms of the slab's 158 (Si₁₁₂H₄₆), in a periodic cell of 15.37 by 15.37 Å at 90° (2.36 nm²) that is 27.5 Å high.", "dft": "Plane-wave PAW DFT in our DFT code, with a cutoff of 510 eV (around which the plane waves fade out), the single k-point (0.25, 0.25), Gaussian smearing of 0.02 eV and a dipole correction. Each gas is one molecule in a box, at the same cutoff. Structures were converged on r²SCAN+rVV10's own forces, to 0.03 eV/Å unless a doubt says otherwise, by our optimiser, in which a learned potential only chooses the next point. Each energy is then a single point with a search for lower electronic states, magnetic ones included. The values in HSE06-D3(BJ), rev-vdW-DF2 and RPBE are such single points on r²SCAN+rVV10's structures, and not those methods' own minima or saddles. RPBE has no dispersion term, so can put a state that dispersion binds, as it does a large adsorbed molecule, far too high.", "search": "Paths were searched with the potential PET-MAD (PET-MAD-S 1.6, learned from r²SCAN without spin), with D3(BJ) added. From 2 choices of reacting atoms it relaxed 124 poses with the bonds half made, tried to climb from 21 of them to saddles, and drove the bonds from 10 other starts, and found 14 paths, repeats included. 4 of the lowest paths were then tried in DFT. The record gives one that runs downhill from the gas if there is one, and otherwise the lowest, preferring those without side reactions. Each saddle has a negative curvature in DFT, and was followed down on both sides. A lower path, or another reaction altogether, may exist. Any barrier between the gas and the path's start wasn't searched for in DFT.", "clusters": "A value “on a cluster” is the slab's in HSE06-D3(BJ), plus the named method's less HSE06-D3(BJ)'s on H18Si11, which is cut from each structure around the reacting atoms, with H on its 12 cut bonds. A gas is its own cluster. Those runs are our DFT code's, all-electron and scalar-relativistic, with the functionals in x2c-TZVPPall with added diffuse functions, and with no counterpoise correction. CCSD(T) is on restricted Hartree–Fock orbitals, with a frozen core and frozen natural orbitals, in x2c-TZVPPall, and MP2 adds the step to x2c-QZVPPall with diffuse functions, without extrapolating. Whatever the cluster leaves out, such as most of a molecule's binding by dispersion, stays the hybrid's. As a test of the cut, the change from r²SCAN+rVV10 to HSE06-D3(BJ) in the barrier differs by 0.02 eV between cluster and slab, or 3% of that value.", "zero_point_terms": "They are harmonic, from the vibrations of 14 atoms at and around the reacting bonds, with all the others held. Each is for r²SCAN+rVV10's own states, and needn't suit a method whose value is between others.", "warnings": "The optimiser's points go through the program's interface for dynamics, which can warn of a trajectory's energy whenever the search jumps to an unrelated structure. A real change of electronic state at a given structure shows against its single point, and is then listed as a doubt."}, "known_errors": ["This sort of step missed our check against measurements. Against 3 measured activation energies of hydrides' and HCl's sticking on Si(001) and Ge(001), with zero-point terms added and the lowest of our mechanisms for each, r²SCAN+rVV10 was off by 0.33 eV on average (98% of their mean size), and too low in each. On the same structures the error was 0.26 eV (77%) in HSE06-D3(BJ), 0.21 eV (62%) in rev-vdW-DF2, 0.19 eV (57%) in RPBE. An apparent activation energy of sticking is only a rough measure of the saddle's energy from the gas.", "In 94 random steps of this kind, a second search with two to four times the tries found a path more than 0.1 eV lower, or one with no barrier, in 6, where barriers averaged 1.0 eV. Six slower ones hadn't ended, and neither search can find a mechanism that wasn't among its routes.", "On our structures, mostly of non-metals, VASP's single points repeated 133 of r²SCAN+rVV10's barriers to 0.008 eV on average (1% of their mean size), and 159 reaction energies to 0.012 eV (1%). A finer k-mesh moved such values by under 0.01 eV on average (under 1%), and by 0.17 eV at most.", "Energies are electronic ones, extrapolated to no smearing, with no zero-point, thermal or entropy terms and no spin–orbit coupling. They hold for this slab and coverage, and the slab's size wasn't varied for this case."], "reacting_bonds": {"site_and_mechanism": "SiH₃ goes to a surface Si atom and SiH₃ to the other", "bonds_to_form": ["Si159–Si12", "Si160–Si11"], "bonds_to_break": ["Si159–Si160"]}, "outcome": "One saddle was found on the path.", "values": [{"quantity": "barrier", "definition": "The energy of the saddle less that of the path's start.", "eV": {"r²SCAN+rVV10": 0.53, "CCSD(T) on a cluster": 0.74, "HSE06-D3(BJ)": 0.59, "rev-vdW-DF2": 0.53, "RPBE": 0.53, "ωB97M-V on a cluster": 0.77}, "agreement": "The slab's 3 methods with dispersion span 0.06 eV, or 11% of r²SCAN+rVV10's value.", "zero_point_term_to_add_eV": {"r²SCAN+rVV10": -0.09}}, {"quantity": "saddle's energy from the gas", "definition": "The energy of the saddle less that of the reactants apart. It's negative where the saddle lies below the gas's level.", "eV": {"r²SCAN+rVV10": 0.07, "CCSD(T) on a cluster": 0.29, "HSE06-D3(BJ)": -0.05, "rev-vdW-DF2": 0.1, "RPBE": 0.67, "ωB97M-V on a cluster": 0.21}, "agreement": "The slab's 3 methods with dispersion disagree on the sign, and span 0.15 eV. RPBE, without dispersion, has the same sign as r²SCAN+rVV10.", "zero_point_term_to_add_eV": {"r²SCAN+rVV10": -0.05}}, {"quantity": "reverse barrier", "definition": "The energy of the saddle less that of the path's end.", "eV": {"r²SCAN+rVV10": 2.76, "CCSD(T) on a cluster": 3.05, "HSE06-D3(BJ)": 2.84, "rev-vdW-DF2": 2.61, "RPBE": 2.57, "ωB97M-V on a cluster": 3.0}, "agreement": "The slab's 3 methods with dispersion span 0.23 eV, or 8% of r²SCAN+rVV10's value.", "zero_point_term_to_add_eV": {"r²SCAN+rVV10": -0.1}}, {"quantity": "largest rise", "definition": "Each method's own largest rise from one state to a later one, between the reactants and the products, among the states that it calculated. In r²SCAN+rVV10 it's from the path's start to the saddle.", "eV": {"r²SCAN+rVV10": 0.53, "CCSD(T) on a cluster": 0.74, "HSE06-D3(BJ)": 0.59, "rev-vdW-DF2": 0.53, "RPBE": 0.67, "ωB97M-V on a cluster": 0.77}, "agreement": "The slab's 3 methods with dispersion span 0.06 eV, or 11% of r²SCAN+rVV10's value.", "zero_point_term_to_add_eV": {"r²SCAN+rVV10": -0.09}}, {"quantity": "adsorption energy", "definition": "The energy of the path's start less that of the reactants apart. It's negative where the gas binds, before it reacts. Only places near the reacting sites were searched.", "eV": {"r²SCAN+rVV10": -0.46, "CCSD(T) on a cluster": -0.45, "HSE06-D3(BJ)": -0.64, "rev-vdW-DF2": -0.43, "RPBE": 0.14, "ωB97M-V on a cluster": -0.57}, "agreement": "The slab's 3 methods with dispersion agree on the sign, and span 0.21 eV, or 46% of r²SCAN+rVV10's value. RPBE, without dispersion, has the opposite sign to r²SCAN+rVV10.", "zero_point_term_to_add_eV": {"r²SCAN+rVV10": 0.03}}, {"quantity": "reaction energy", "definition": "The energy of the path's end less that of the reactants apart. It's negative where the step releases energy. The product is the minimum in which this path ends, and may not be the lowest.", "eV": {"r²SCAN+rVV10": -2.69, "CCSD(T) on a cluster": -2.76, "HSE06-D3(BJ)": -2.89, "rev-vdW-DF2": -2.51, "RPBE": -1.9, "ωB97M-V on a cluster": -2.79}, "agreement": "The slab's 3 methods with dispersion agree on the sign, and span 0.38 eV, or 14% of r²SCAN+rVV10's value. RPBE, without dispersion, has the same sign as r²SCAN+rVV10.", "zero_point_term_to_add_eV": {"r²SCAN+rVV10": 0.04}}], "rate_constants": {"about": "log₁₀ of rates in s⁻¹ over one saddle at one site, by harmonic transition-state theory. Each takes its method's energies, and r²SCAN+rVV10's quantum vibrations of the atoms that the zero-point terms cover, with those under 50 cm⁻¹ raised to that. The spread is that of the methods with dispersion. It isn't the whole error, since tunnelling, other paths, anharmonic motion and the other atoms' entropy are left out. None is given where a barrier is too low for the theory, or from a molecule that the method binds by under 3kT. They haven't been checked against measurements, and aren't rates of growth or etching.", "tables": [{"of": "From the gas over the saddle. It's for a free site and an ideal gas at 1 Torr, and holds while adsorbed molecules mostly desorb again. None is given where they would mostly fill the site.", "rates": [{"celsius": 400, "log10_per_second": {"r²SCAN+rVV10": 1.6, "CCSD(T) on a cluster": -0.1, "HSE06-D3(BJ)": 2.4, "rev-vdW-DF2": 1.4, "RPBE": -2.9, "ωB97M-V on a cluster": 0.5}, "spread_in_decades": 2.5}, {"celsius": 600, "log10_per_second": {"r²SCAN+rVV10": 1.8, "CCSD(T) on a cluster": 0.5, "HSE06-D3(BJ)": 2.5, "rev-vdW-DF2": 1.6, "RPBE": -1.7, "ωB97M-V on a cluster": 1.0}, "spread_in_decades": 2.0}, {"celsius": 800, "log10_per_second": {"r²SCAN+rVV10": 2.0, "CCSD(T) on a cluster": 0.9, "HSE06-D3(BJ)": 2.5, "rev-vdW-DF2": 1.8, "RPBE": -0.8, "ωB97M-V on a cluster": 1.3}, "spread_in_decades": 1.6}, {"celsius": 1000, "log10_per_second": {"r²SCAN+rVV10": 2.1, "CCSD(T) on a cluster": 1.2, "HSE06-D3(BJ)": 2.6, "rev-vdW-DF2": 2.0, "RPBE": -0.2, "ωB97M-V on a cluster": 1.6}, "spread_in_decades": 1.4}]}, {"of": "From the path's start over the saddle. The molecule can desorb instead, so this doesn't rank gases by how readily they react.", "rates": [{"celsius": 400, "log10_per_second": {"r²SCAN+rVV10": 9.4, "CCSD(T) on a cluster": 7.8, "HSE06-D3(BJ)": 8.9, "rev-vdW-DF2": 9.4, "RPBE": null, "ωB97M-V on a cluster": 7.6}, "spread_in_decades": 1.8}, {"celsius": 600, "log10_per_second": {"r²SCAN+rVV10": 10.2, "CCSD(T) on a cluster": 9.0, "HSE06-D3(BJ)": 9.8, "rev-vdW-DF2": 10.2, "RPBE": null, "ωB97M-V on a cluster": 8.8}, "spread_in_decades": 1.4}, {"celsius": 800, "log10_per_second": {"r²SCAN+rVV10": 10.7, "CCSD(T) on a cluster": 9.7, "HSE06-D3(BJ)": 10.4, "rev-vdW-DF2": 10.7, "RPBE": null, "ωB97M-V on a cluster": 9.6}, "spread_in_decades": 1.1}, {"celsius": 1000, "log10_per_second": {"r²SCAN+rVV10": 11.1, "CCSD(T) on a cluster": 10.2, "HSE06-D3(BJ)": 10.8, "rev-vdW-DF2": 11.1, "RPBE": null, "ωB97M-V on a cluster": 10.1}, "spread_in_decades": 1.0}]}, {"of": "Backwards from the path's end over the saddle.", "rates": [{"celsius": 400, "log10_per_second": {"r²SCAN+rVV10": -7.7, "CCSD(T) on a cluster": -9.9, "HSE06-D3(BJ)": -8.3, "rev-vdW-DF2": -6.5, "RPBE": -6.2, "ωB97M-V on a cluster": -9.5}, "spread_in_decades": 3.4}, {"celsius": 600, "log10_per_second": {"r²SCAN+rVV10": -3.1, "CCSD(T) on a cluster": -4.8, "HSE06-D3(BJ)": -3.5, "rev-vdW-DF2": -2.2, "RPBE": -2.0, "ωB97M-V on a cluster": -4.5}, "spread_in_decades": 2.6}, {"celsius": 800, "log10_per_second": {"r²SCAN+rVV10": -0.2, "CCSD(T) on a cluster": -1.6, "HSE06-D3(BJ)": -0.6, "rev-vdW-DF2": 0.5, "RPBE": 0.7, "ωB97M-V on a cluster": -1.3}, "spread_in_decades": 2.1}, {"celsius": 1000, "log10_per_second": {"r²SCAN+rVV10": 1.8, "CCSD(T) on a cluster": 0.6, "HSE06-D3(BJ)": 1.5, "rev-vdW-DF2": 2.4, "RPBE": 2.6, "ωB97M-V on a cluster": 0.9}, "spread_in_decades": 1.8}]}]}, "notes": ["HSE06-D3(BJ)'s values, and those on a cluster that build on them, are less sure, since the program warned of the surface before the step (dispersion reference change)."], "states": {"about": "All of these are r²SCAN+rVV10's, unless a key names another method. An atom's number is its place in the cell, and a bonded neighbour is any atom within about 1.3 times the sum of the covalent radii, which at a saddle can be a mere contact. Energies count from the surface before the step, with any arriving gas far away. An imaginary wavenumber is from DFT's curvature along a direction that the optimiser's model gave, so its size is a lower limit. Stiff vibrations are the harmonic ones above 1300 cm⁻¹, of the atoms around the reacting bonds alone. Bader's charges are left out where their basins were doubtful, and on a slab with covalent bonds between like atoms, where their signs can mislead. Löwdin's are on another scale, and are too positive by the electrons that their orbitals miss, as their mean shows. A slab's gap and edges are those of the whole thin slab at its k-points, surface states and underside included, so they aren't the material's own. Those points omit Γ, so they can overstate even the slab's gap, and serve only to compare states. Where a molecule has no bound empty level, its LUMO is a state of its box. The dipole is the whole cell's, and is positive where its positive end is on top.", "in_order": [{"state": "the surface before the step", "is": "a minimum", "bonded_neighbours_Å": {"Si11": "Si12 2.30, Si23 2.38, Si27 2.38", "Si12": "Si11 2.30, Si28 2.33, Si24 2.33"}, "loewdin_charges_e": {"Si11": -0.14, "Si12": 0.22, "mean of all atoms": 0.04}, "gap_eV": {"r²SCAN+rVV10": 1.17, "HSE06-D3(BJ)": 1.56}, "band_edges_from_the_vacuum_eV": {"r²SCAN+rVV10": {"highest_filled": -5.15, "lowest_empty": -3.97}, "HSE06-D3(BJ)": {"highest_filled": -5.33, "lowest_empty": -3.77}}, "dipole_e_Å": 0.14}, {"state": "the arriving gas", "is": "a molecule of Si₂H₆", "lengths_Å": {"Si159–Si160": 2.34}, "stiff_vibrations_per_cm": [2209, 2214, 2215, 2216, 2224, 2225], "bonded_neighbours_Å": {"Si159": "H164 1.48, H165 1.48, H166 1.48, Si160 2.34", "Si160": "H163 1.48, H162 1.48, H161 1.48, Si159 2.34"}, "loewdin_charges_e": {"Si159": 0.4, "Si160": 0.4, "mean of all atoms": 0.05}, "homo_lumo_gap_eV": {"r²SCAN+rVV10": 7.19, "HSE06-D3(BJ)": 7.45}}, {"state": "the path's start", "is": "a minimum", "energy_eV": -0.46, "lengths_Å": {"Si159–Si12": 2.97, "Si160–Si11": 3.68, "Si159–Si160": 2.34}, "stiff_vibrations_per_cm": [1784, 2178, 2191, 2244, 2254, 2260], "bonded_neighbours_Å": {"Si11": "Si12 2.37, Si23 2.39, Si27 2.39", "Si12": "H165 1.79, Si28 2.35, Si24 2.35, Si11 2.37", "Si159": "H166 1.48, H164 1.49, H165 1.56, Si160 2.34", "Si160": "H163 1.48, H161 1.48, H162 1.49, Si159 2.34"}, "loewdin_charges_e": {"Si11": -0.23, "Si12": 0.25, "Si159": 0.49, "Si160": 0.41, "mean of all atoms": 0.04}, "gap_eV": {"r²SCAN+rVV10": 1.55, "HSE06-D3(BJ)": 1.98}, "dipole_e_Å": 0.49, "other_bonds_since_the_reactants": "Si12–H165 formed"}, {"state": "the saddle", "is": "a saddle", "energy_eV": 0.07, "lengths_Å": {"Si159–Si12": 2.94, "Si160–Si11": 2.54, "Si159–Si160": 2.41}, "angles_deg": {"Si160–Si159–Si12": 95, "Si159–Si160–Si11": 83}, "imaginary_wavenumber_per_cm": 192, "stiff_vibrations_per_cm": [1518, 1826, 2032, 2094, 2157, 2209], "bonded_neighbours_Å": {"Si11": "Si27 2.36, Si23 2.37, Si12 2.39, Si160 2.54", "Si12": "H165 1.65, Si28 2.34, Si24 2.34, Si11 2.39", "Si159": "H166 1.50, H164 1.51, H165 1.70, Si160 2.41", "Si160": "H161 1.48, H163 1.51, H162 1.55, Si159 2.41, Si11 2.54"}, "loewdin_charges_e": {"Si11": -0.06, "Si12": 0.2, "Si159": 0.37, "Si160": 0.39, "mean of all atoms": 0.04}, "gap_eV": {"r²SCAN+rVV10": 1.3, "HSE06-D3(BJ)": 1.73}, "dipole_e_Å": 0.08, "other_bonds_since_the_reactants": "Si12–H165 formed"}, {"state": "the path's end", "is": "a minimum", "energy_eV": -2.69, "lengths_Å": {"Si159–Si12": 2.34, "Si160–Si11": 2.34, "Si159–Si160": 4.08}, "stiff_vibrations_per_cm": [2197, 2199, 2207, 2207, 2211, 2213], "bonded_neighbours_Å": {"Si11": "Si160 2.34, Si23 2.36, Si27 2.36, Si12 2.41", "Si12": "Si159 2.34, Si28 2.36, Si24 2.36, Si11 2.41", "Si159": "H164 1.49, H165 1.49, H166 1.49, Si12 2.34", "Si160": "H162 1.49, H161 1.49, H163 1.49, Si11 2.34"}, "loewdin_charges_e": {"Si11": 0.01, "Si12": 0.01, "Si159": 0.4, "Si160": 0.4, "mean of all atoms": 0.04}, "gap_eV": {"r²SCAN+rVV10": 1.98, "HSE06-D3(BJ)": 2.43}, "dipole_e_Å": 0.19}]}, "structures": {"about": "Positions in Å of the reacting groups and the atoms that hold them, with the vacuum along +z. The slab is periodic in its plane, so two bonded atoms may be printed a cell apart. The minima and saddles are r²SCAN+rVV10's.", "the path's start": "Si11 8.23 7.68 15.26; Si12 10.53 7.69 14.69; Si23 7.80 5.84 13.81; Si24 11.42 5.73 13.75; Si27 7.81 9.54 13.81; Si28 11.42 9.65 13.75; Si159 10.86 8.12 17.60; Si160 9.42 6.54 18.55; H161 9.25 5.39 17.63; H162 10.07 6.06 19.81; H163 8.12 7.16 18.89; H164 12.16 8.28 18.32; H165 11.40 7.56 16.25; H166 10.29 9.45 17.31", "the saddle": "Si11 8.34 7.69 15.07; Si12 10.71 7.69 14.80; Si23 7.79 5.78 13.78; Si24 11.42 5.72 13.75; Si27 7.79 9.59 13.78; Si28 11.43 9.65 13.76; Si159 10.28 7.97 17.70; Si160 7.91 7.56 17.58; H161 7.70 6.11 17.78; H162 8.15 8.15 18.99; H163 6.57 8.23 17.39; H164 11.25 7.76 18.83; H165 11.23 7.54 16.36; H166 10.37 9.44 17.43", "the path's end": "Si11 8.40 7.69 14.99; Si12 10.82 7.69 14.99; Si23 7.80 5.76 13.76; Si24 11.42 5.76 13.76; Si27 7.80 9.61 13.76; Si28 11.42 9.61 13.76; Si159 11.66 7.69 17.17; Si160 7.57 7.69 17.17; H161 8.10 6.52 17.93; H162 7.99 8.93 17.88; H163 6.09 7.63 17.16; H164 11.30 6.43 17.87; H165 13.14 7.82 17.14; H166 11.10 8.84 17.94"}, "run_times": ["relaxations with the learned potential PET-MAD and D3(BJ) (158 atoms): 36 s on 8 vCPUs (Intel Xeon).", "search for the step's paths with the learned potential PET-MAD and D3(BJ) (166 atoms): 4,751 s on 16 vCPUs (AMD EPYC).", "r²SCAN+rVV10 relaxation in our DFT code, with the learned potential PET-MAD choosing the steps, 4 runs (158 to 166 atoms): 67 to 158 s each on 16 vCPUs (AMD EPYC).", "r²SCAN+rVV10 single point in our DFT code, with a search for lower electronic states, 7 runs (158 to 166 atoms): 90 to 171 s each on 16 vCPUs (AMD EPYC).", "r²SCAN+rVV10 relaxation of a molecule in our DFT code, with the learned potential PET-MAD choosing the steps (8 atoms): 16 s on 8 vCPUs (AMD EPYC).", "r²SCAN+rVV10 single point of a molecule in our DFT code, with a search for lower electronic states (8 atoms): 25 s on 8 vCPUs (AMD EPYC).", "r²SCAN+rVV10 search for saddles and their ends in our DFT code, with the learned potential PET-MAD choosing the steps (166 atoms): 890 s on 16 vCPUs (AMD EPYC).", "rev-vdW-DF2 single point of a molecule in our DFT code, with a search for lower electronic states (8 atoms): 11 s on 8 vCPUs (AMD EPYC).", "RPBE single point of a molecule in our DFT code, with a search for lower electronic states (8 atoms): 6 s on 8 vCPUs (AMD EPYC).", "HSE06-D3(BJ) single point of a molecule in our DFT code, with a search for lower electronic states (8 atoms): 13 s on 8 vCPUs (AMD EPYC).", "rev-vdW-DF2 single point in our DFT code, with a search for lower electronic states (158 atoms): 67 s on 16 vCPUs (AMD EPYC).", "RPBE single point in our DFT code, with a search for lower electronic states (158 atoms): 57 s on 16 vCPUs (AMD EPYC).", "HSE06-D3(BJ) single point in our DFT code, with a search for lower electronic states (158 atoms): 22 s on one H200.", "rev-vdW-DF2 single points on 3 structures in our DFT code, with a search for lower electronic states (166 atoms): 202 s on 16 vCPUs (AMD EPYC).", "RPBE single points on 3 structures in our DFT code, with a search for lower electronic states (166 atoms): 143 s on 16 vCPUs (AMD EPYC).", "HSE06-D3(BJ) single points on 3 structures in our DFT code, with a search for lower electronic states (166 atoms): 64 s on one H200.", "r²SCAN+rVV10 force constants by finite differences in our DFT code, 4 runs (158 to 166 atoms): 352 to 1,038 s each on 16 vCPUs (AMD EPYC).", "r²SCAN+rVV10 force constants by finite differences in our DFT code (8 atoms): 80 s on 8 vCPUs (AMD EPYC).", "single points of a molecule or a capped cluster in HSE06-D3(BJ), ωB97M-V, r²SCAN+rVV10, in a triple-zeta basis, in our DFT code, 5 runs (8 to 29 atoms): 5 to 48 s each on 8 vCPUs (AMD EPYC).", "CCSD(T) of a molecule or a capped cluster in a triple-zeta basis, with MP2 in a quadruple-zeta one, in our DFT code, 4 runs (21 to 29 atoms): 60 to 191 s each on 32 vCPUs (AMD EPYC).", "CCSD(T) of a molecule or a capped cluster in a triple-zeta basis, with MP2 in a quadruple-zeta one, in our DFT code (8 atoms): 6 s on 8 vCPUs (AMD EPYC)."]}